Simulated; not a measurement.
{"formula": "TiCoPdZn", "space_group": "P4mm", "property": "orbital make-up of the electronic states", "method": {"name": "r²SCAN, with Löwdin's projections of the states", "program": "our DFT code", "known_error": "In our tests on 61 crystals, our DFT code and VASP agreed within 0.05 eV on a centre and 1 point on a share nine times in ten, but another choice of orbitals often changes a share by 10 to 60% of itself, and typically moves a centre by 0.1 eV, or by 0.3 for an early metal's d and 0.7 for a metal's p."}, "notes": ["Our DFT code projects the states on free atoms' orbitals, made orthogonal by Löwdin's method, and our own script averages over energy, so counts and shares are approximate.", "A shell's centre is the mean energy of the middle 80% of its filled states, over all its element's atoms, and its marks are the means around their 10% and 90% points. Its count includes its share of the bonds, so a formally empty shell has one too.", "In our tests against measurement (in arXiv:1505.05245 and arXiv:2007.11150), r²SCAN put the d states of Zn and Cd 1.6 to 3.2 eV too high.", "Energies are from the Fermi level, and states are counted down to −12 eV, or −17 for Ti 3d and Zn 3d. A shell may have gaps between its marks, so its centre is a mean and needn't be a level. Weight in a distant band can pull a mark far out, and the centre too.", "Densities of states are of both spins, and are converged to about 5%, except beside narrow peaks and in dips. Those at the Fermi level are averaged over about 0.1 eV, so beside a steep edge they take in its tail.", "The rest of the states lies in shells that aren't named, such as most elements' outer s, or in no orbital, as between the atoms. Most metals' empty p shells aren't projected on, so their neighbours' counts and shares take in part of that weight.", "The remaining notes are on the crystal's structure and ground state.", "r²SCAN puts the magnetic metals Cr, Fe and Co too low in energy beside many of their compounds, so one that has been made can seem unstable, most of all where that element is among its competing phases.", "r²SCAN can give a metal moments that are too large, or that the real one lacks, and can choose the wrong order."], "values": {"filled_shells": {"Ti 3d": {"electrons_per_atom": 2.9, "centre_eV": -2.48, "lower_mark_eV": -4.7, "upper_mark_eV": -0.6}, "Co 3d": {"electrons_per_atom": 7.9, "centre_eV": -2.41, "lower_mark_eV": -4.0, "upper_mark_eV": -1.2}, "Pd 4d": {"electrons_per_atom": 9.4, "centre_eV": -3.85, "lower_mark_eV": -5.3, "upper_mark_eV": -2.2}, "Zn 3d": {"electrons_per_atom": 10.0, "centre_eV": -7.46, "lower_mark_eV": -7.7, "upper_mark_eV": -6.8}}, "states_at_the_fermi_level_per_eV_per_atom": 0.4, "mean_states_per_eV_per_atom_in_ranges_from_the_fermi_level": {"−1.5 to 0 eV": 0.61, "−0.3 to 0 eV": 0.41, "0 to 0.3 eV": 0.44, "0 to 1.5 eV": 0.88}, "shares_at_the_fermi_level_percent": {"Ti 3d": 40, "Co 3d": 16, "Pd 4d": 12, "Zn 3d": 1, "the rest": 32}, "states_at_the_fermi_level_per_eV_per_atom_of_its_element": {"Ti 3d": 0.65, "Co 3d": 0.26, "Pd 4d": 0.19, "Zn 3d": 0.009}}, "structure": {"cell": {"a": 3.047, "c": 5.897}, "sites": [["Ti", "1a", 0, 0, 0], ["Co", "1b", 0.5, 0.5, 0.2288], ["Pd", "1b", 0.5, 0.5, 0.7284], ["Zn", "1a", 0, 0, 0.4656]], "relaxed_in": "r²SCAN", "starting_structure": "a calculated one from the Alexandria database"}, "ground_state": {"method": "r²SCAN", "program": "our DFT code", "energy_above_hull_meV_per_atom": 65, "magnetic_order": "ferromagnetic"}, "notes_on_the_results": {"notes": ["Within 1.5 eV of the Fermi level the density of states, per eV and atom and averaged over about 0.1 eV, is highest (1.32) at +1.00 eV. Within 1.5 eV of the Fermi level it is lowest (0.32) at −0.40 eV."]}, "run_times": {"this_property": ["Our DFT code, r²SCAN single point with density of states (4 atoms, 864 k-points, 5,324-point k-mesh for the density of states, spin-polarised): 3.2 min on 4 vCPUs (Intel Xeon)."]}}